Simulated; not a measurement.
{"formula": "Sr2ZnGa4Ge3", "space_group": "P-4m2", "property": "Bader charges", "method": {"name": "r²SCAN, with Bader's analysis of the density", "program": "our DFT code", "known_error": "In our tests on over 100 crystals, our DFT code's and VASP's mean charges of an element differed by 0.01 e in the median, and by about 0.3 e at most, in perchlorates, where our DFT code's match a calculation with all the electrons."}, "notes": ["Sites are numbered by element in the order of the structure's list, and are given only where an element's atoms differ by 0.05 e or more.", "A Bader charge is not an oxidation state: in a salt it's usually smaller, and in an alloy it also counts how the atoms share the space.", "Our own script averages the atoms' charges, and gives any maximum of the density on a bond between two like atoms of a non-metal or metalloid to those atoms.", "Electrons between the atoms, as in an electride, count as an atom's unless the density has a maximum there."], "values": {"mean_charges_e": {"Sr": 1.4, "Zn": -0.27, "Ga": -0.1, "Ge": -0.71}, "charges_of_unlike_sites_e": {"Ga1": 0.0, "Ga2": 0.0, "Ga3": -0.2, "Ge1": -0.62, "Ge2": -0.75}, "mean_basin_volumes_Å3": {"Sr": 19.6, "Zn": 19.8, "Ga": 20.2, "Ge": 24.7}}, "structure": {"cell": {"a": 4.607, "c": 10.081}, "sites": [["Sr", "2g", 0, 0.5, 0.2429], ["Zn", "1a", 0, 0, 0], ["Ga", "1c", 0.5, 0.5, 0.5], ["Ga", "1d", 0, 0, 0.5], ["Ga", "2g", 0, 0.5, 0.8758], ["Ge", "1b", 0.5, 0.5, 0], ["Ge", "2g", 0, 0.5, 0.6241]], "relaxed_in": "r²SCAN", "starting_structure": "a calculated one from the Alexandria database"}, "ground_state": {"method": "r²SCAN", "program": "our DFT code", "energy_above_hull_meV_per_atom": 74, "magnetic_order": "none"}, "run_times": {"this_property": ["Our DFT code, r²SCAN single point with Bader charges (10 atoms, 432 k-points): 34 s on 4 vCPUs (AMD EPYC)."]}}